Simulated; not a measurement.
{"formula": "WMo2Se4S2", "space_group": "P3m1", "property": "lattice thermal conductivity", "of": {"temperature_K": 300}, "method": {"name": "harmonic phonons by finite displacements in r²SCAN+rVV10", "program": "Our DFT code for the forces and phonopy 4.13 for the interpolation, with our own scripts for the force constants and sums", "known_error": "In our tests of r²SCAN, 11 of 136 crystals with a measured structure had an imaginary mode, and in 7 crystals whose lowest mode was at 20i to 73i cm⁻¹, VASP's lay within 9 cm⁻¹ of it."}, "notes": ["The values leave out spin–orbit coupling."], "caution": "Some of these results are doubtful; see the notes after them.", "values": {"conductivity_W_per_m_K": null}, "structure": {"cell": {"a": 3.255, "c": 19.965}, "sites": [["W", "1a", 0, 0, 0], ["Mo", "1a", 0, 0, 0.3498], ["Mo", "1b", "1/3", "2/3", 0.6801], ["Se", "1a", 0, 0, 0.5962], ["Se", "1a", 0, 0, 0.7639], ["Se", "1b", "1/3", "2/3", 0.2659], ["Se", "1b", "1/3", "2/3", 0.4337], ["S", "1b", "1/3", "2/3", 0.0769], ["S", "1b", "1/3", "2/3", 0.9231]], "relaxed_in": "r²SCAN+rVV10", "starting_structure": "a calculated one from the Alexandria database"}, "ground_state": {"method": "r²SCAN+rVV10", "program": "our DFT code", "energy_above_hull_meV_per_atom": 21, "magnetic_order": "none"}, "notes_on_the_results": {"notes": ["No conductivity was calculated, since the Boltzmann equation needs every phonon to be real.", "There are imaginary modes at 1 of the 4 wavevectors that were calculated. The lowest calculated mode is 10i cm⁻¹ at A. It has 38% of its kinetic energy on Se, 29% on W, 23% on Mo and 10% on S, and moves the atoms mostly perpendicular to c. So the crystal would probably distort at 0 K, unless zero-point motion prevents it. Heat can make such a structure stable, which harmonic phonons can't show.", "The remaining notes are on the crystal's structure and ground state.", "At its size, the gap in r²SCAN+rVV10 is typically 20 to 40% too narrow, by our tests, and can be under half the real one."]}, "run_times": {"this_property": ["Our DFT code, r²SCAN+rVV10 single point, 64 runs: from 33 s (9 atoms, 648 k-points) to 1.9 min (18 atoms, 324 k-points) on 16 vCPUs, summing to 69 min.", "Our DFT code, r²SCAN DFPT permittivity and Born charges with their ground state (9 atoms, 144 k-points, further k-points of its own for the field's response): 30 s on 16 vCPUs (AMD EPYC).", "phonopy, phonon spectrum and thermal properties from given force constants (9 atoms): 2 s on 4 vCPUs (AMD EPYC).", "phonopy, phonon density of states from given force constants (9 atoms): 2 s on 4 vCPUs (AMD EPYC).", "Together these used 18 vCPU-hours."]}}